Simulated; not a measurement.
{"material": "amorphous P₁₃Te₇₆Se₁₁", "nominal_atomic_percent": {"P": 13.0, "Se": 11.0, "Te": 76.0}, "how_its_cells_were_made": "A learned potential (a NEP) cooled 6 melts of about 100 atoms (starting temperature 1200 K) at 0.7 to 2.1 K/ps, under 0.3 GPa, and another, PET-MAD, annealed them. VASP, in r²SCAN+rVV10 without spin, then relaxed each glass's atoms and volume at 0 K. The melts were cooled under a load, which was chosen to bring six trial glasses near their measured densities. So fast a quench leaves more disorder than a real glass has, and the composition may really crystallise or unmix.", "cell": "Number 2 of 6. One cell's values scatter about the glass's.", "atoms_in_the_cell": {"P": 14, "Se": 11, "Te": 78}, "structure": {"method": "A learned potential's quench, last relaxed in r²SCAN+rVV10 by our DFT code.", "cubic_cell_side_angstrom": 15.108, "positions_angstrom": {"P": [[10.35, 13.72, 12.22], [5.49, 3.99, 6.59], [3.48, 1.54, 3.88], [2.83, 2.49, 0.52], [9.4, 9.43, 14.93], [8.53, 7.69, 13.82], [11.91, 10.88, 12.77], [2.6, 3.13, 5.13], [9.53, 0.52, 0.06], [5.27, 2.53, 2.89], [10.59, 0.57, 13.19], [8.88, 10.96, 13.4], [10.61, 12.3, 13.95], [3.62, 2.92, 7.09]], "Se": [[8.87, 2.68, 0.11], [2.6, 3.99, 13.99], [5.07, 1.8, 0.72], [7.59, 11.1, 2.86], [4.77, 0.17, 5.16], [12.78, 0.54, 13.78], [5.26, 4.69, 2.98], [7.19, 1.66, 3.61], [10.07, 10.08, 11.6], [8.1, 13.97, 12.05], [6.7, 8.56, 12.84]], "Te": [[14.43, 0.57, 2.96], [9.08, 4.41, 3.81], [10.69, 3.04, 7.85], [1.9, 14.15, 1.72], [0.19, 3.2, 2.14], [12.14, 5.88, 6.68], [4.5, 11.91, 3.5], [4.61, 12.16, 12.55], [3.9, 6.26, 0.33], [12.1, 6.68, 9.3], [7.45, 13.99, 2.92], [0.76, 10.66, 6.65], [5.62, 10.84, 10.18], [3.49, 9.72, 6.47], [4.76, 6.42, 6.73], [13.17, 4.31, 3.72], [5.36, 10.2, 14.54], [7.8, 8.96, 8.36], [6.22, 13.67, 8.46], [0.47, 12.67, 4.53], [10.06, 10.55, 2.53], [5.64, 8.0, 2.0], [3.28, 9.3, 3.46], [0.55, 1.81, 5.72], [11.59, 10.47, 7.79], [9.52, 7.08, 3.01], [0.03, 12.37, 13.81], [3.76, 0.05, 10.01], [10.74, 3.38, 1.85], [7.25, 2.5, 12.1], [10.46, 7.9, 5.65], [11.91, 9.16, 14.64], [0.46, 10.48, 0.79], [5.43, 5.99, 9.98], [1.09, 6.3, 1.66], [7.7, 6.28, 0.63], [9.52, 5.8, 9.85], [13.19, 14.72, 7.14], [6.15, 5.0, 12.52], [11.5, 1.43, 5.77], [13.39, 12.16, 9.22], [7.53, 9.9, 5.66], [8.19, 12.71, 6.39], [3.39, 9.38, 9.44], [1.59, 0.15, 7.99], [9.45, 1.0, 9.28], [7.31, 0.97, 7.45], [3.02, 2.42, 11.42], [2.36, 4.68, 8.39], [13.09, 14.14, 0.79], [14.35, 9.9, 10.73], [6.39, 3.53, 8.92], [14.39, 3.27, 12.49], [1.67, 11.13, 11.8], [13.68, 11.42, 2.66], [13.01, 4.33, 14.67], [0.49, 6.55, 5.93], [9.42, 11.88, 8.75], [1.71, 0.52, 14.51], [2.64, 6.33, 4.13], [3.04, 13.57, 6.14], [0.44, 2.9, 9.35], [13.0, 0.82, 9.75], [7.63, 6.91, 6.38], [0.22, 8.28, 8.66], [2.75, 8.34, 13.81], [4.29, 12.81, 0.88], [14.98, 14.34, 10.84], [10.22, 14.25, 2.66], [14.47, 8.72, 4.62], [10.93, 12.3, 4.64], [13.44, 6.83, 2.55], [7.6, 14.09, 14.7], [11.24, 5.93, 13.32], [10.24, 3.87, 11.68], [0.22, 5.67, 11.41], [5.01, 0.91, 12.73], [0.09, 7.43, 13.53]]}}, "density": {"method": "The volume that VASP's r²SCAN+rVV10 gave after the learned potential's quench.", "known_error": "It was about 4% under the measured density in 32 chalcogenide glasses and films.", "g_per_cm3": 5.42}, "thermal_conductivity": {"method": "Calculated by the harmonic theory of Allen and Feldman, in r²SCAN+rVV10 without spin, by our plane-wave PAW DFT code. That relaxed the cell's atoms again at its volume, to 0.003 eV/Å, and found its force constants by perturbation theory, at 300 eV and Γ. They were interpolated to 4×4×4 wavevectors. The long-ranged forces of the Born charges are left out in this cell, where the filled and empty levels at that k-point, which may be a defect's, lie within 0.5 eV, and the levels there are smeared by 0.05 eV. A mode's diffusivity sums its couplings to the others by the heat flux, and we gave that sum's delta function a Gaussian's standard deviation of 0.27 meV, which is four spacings of the lower half of the modes. The modes have Bose–Einstein statistics, and the structure is frozen at every temperature. Anharmonicity, the long free paths of sound waves, any electrons' heat and a film's interfaces are left out.", "known_error": "It usually reads low, and it failed its check on changes. For about 35 chalcogenide glasses and films at room temperature, it gave a median of about 0.75 of the measured value, and 0.6 to 1.15 for eight in ten. Most bulk selenides read about 0.7, as did Ge₂Sb₂Te₅, the best-measured film, while one laboratory's films and two Te-rich glasses mostly read high. It followed the changes among bulk Ge–Ga–Se glasses, but among like tellurides it did worse than assuming none. Other temperatures are unchecked, and many such glasses soften or crystallise below 600 K.", "cautions": ["Some of these results are doubtful; see the notes after them."], "at_300_k_w_per_m_k": 0.146, "along_x_y_and_z_at_300_k_w_per_m_k": [0.141, 0.149, 0.147], "by_temperature_w_per_m_k": {"100 K": 0.138, "150 K": 0.142, "200 K": 0.144, "250 K": 0.145, "300 K": 0.146, "400 K": 0.146, "500 K": 0.146, "600 K": 0.146}, "notes_on_the_results": {"cautions": ["In this cell, some interpolated modes away from Γ are imaginary, and are left out."]}}, "notes_on_the_results": {"remarks": ["1 of the 6 melts showed Bragg peaks at first, and ended amorphous only when cooled again, faster."]}, "run_times": ["r²SCAN+rVV10 relaxation, perturbation theory and Allen–Feldman sums in our DFT code (103 atoms): 3,456 s on 16 vCPUs (AMD EPYC)."]}